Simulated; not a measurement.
{"formula": "Co6NiPd", "space_group": "C2/m", "property": "Bader charges", "method": {"name": "r²SCAN, with Bader's analysis of the density", "program": "our DFT code", "known_error": "In our tests on over 100 crystals, our DFT code's and VASP's mean charges of an element differed by 0.01 e in the median, and by about 0.3 e at most, in perchlorates, where our DFT code's match a calculation with all the electrons."}, "notes": ["Sites are numbered by element in the order of the structure's list, and are given only where an element's atoms differ by 0.05 e or more.", "A Bader charge is not an oxidation state: in a salt it's usually smaller, and in an alloy it also counts how the atoms share the space.", "Our own script averages the atoms' charges, and gives any maximum of the density on a bond between two like atoms of a non-metal or metalloid to those atoms.", "Electrons between the atoms, as in an electride, count as an atom's unless the density has a maximum there.", "The remaining notes are on the crystal's structure and ground state.", "r²SCAN puts the magnetic metals Cr, Fe and Co too low in energy beside many of their compounds, so one that has been made can seem unstable, most of all where that element is among its competing phases.", "r²SCAN can give a metal moments that are too large, or that the real one lacks, and can choose the wrong order."], "values": {"mean_charges_e": {"Co": 0.14, "Ni": -0.22, "Pd": -0.6}, "charges_of_unlike_sites_e": {"Co1": 0.19, "Co2": 0.11, "Co3": 0.11}, "mean_basin_volumes_Å3": {"Co": 10.8, "Ni": 11.1, "Pd": 15.0}}, "structure": {"cell": {"a": 7.909, "b": 3.586, "c": 7.182, "beta": 116.82}, "sites": [["Co", "4i", 0.2444, 0, 0.3619], ["Co", "4i", 0.2541, 0, 0.8841], ["Co", "4i", 0.4976, 0, 0.7576], ["Ni", "2a", 0, 0, 0], ["Pd", "2c", 0, 0, 0.5]], "relaxed_in": "r²SCAN", "starting_structure": "a calculated one from the Alexandria database"}, "ground_state": {"method": "r²SCAN", "program": "our DFT code", "energy_above_hull_meV_per_atom": 48, "magnetic_order": "ferromagnetic"}, "run_times": {"this_property": ["Our DFT code, r²SCAN single point with Bader charges (8 atoms, 1,024 k-points, spin-polarised): 80 s on 16 vCPUs (AMD EPYC)."]}}